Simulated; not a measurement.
{"formula": "Rb2NaNiBr6", "space_group": "R-3m", "property": "plasma frequency and Fermi velocity", "method": {"name": "r²SCAN+U+rVV10 (U = 2.4 eV on Ni)", "program": "The DFT code and BoltzTraP2 26.3.1", "known_error": "In our tests on 28 metals, its plasma frequencies missed the measured ones by 13% in the median and were mostly too high, most of all in the magnets Fe and FeSn, at 1.7 and 2.6 times the measured."}, "notes": ["BoltzTraP2 interpolated the bands from 728 irreducible k-points. The sums over the Fermi surface are at 300 K, without spin–orbit coupling. The plasma frequency is Drude's, unscreened. All electrons are taken to have one mean free path λ, which isn't calculated. Correlations that make electrons heavier are left out.", "These figures depend on the U, and this method can leave a real Mott insulator metallic.", "These are the figures of the magnetic order that is given, and can change much with that order.", "The remaining notes are on the crystal's structure and ground state.", "r²SCAN+U+rVV10 can choose the wrong magnetic order, or give one to a crystal that really has none."], "caution": "The crystal's structure or ground state is in some doubt; see the notes after the results.", "values": {"plasma_frequency_eV": 1.26, "rms_fermi_velocity_1e5_m_per_s": 1.89, "resistivity_times_mean_free_path_1e-16_ohm_m2": 67.4, "lowest_plasma_frequency_eV": 0.43, "highest_plasma_frequency_eV": 1.51, "resistivity_times_mean_free_path_along_best_axis_1e-16_ohm_m2": 49.2, "resistivity_times_mean_free_path_along_worst_axis_1e-16_ohm_m2": 256}, "structure": {"cell": {"a": 7.357, "c": 19.123}, "sites": [["Rb", "6c", 0, 0, 0.2499], ["Na", "3a", 0, 0, 0], ["Ni", "3b", 0, 0, 0.5], ["Br", "18h", 0.1592, 0.8408, 0.577]], "relaxed_in": "r²SCAN+U+rVV10 (U = 2.4 eV on Ni)", "starting_structure": "a calculated one from the Alexandria database"}, "ground_state": {"method": "r²SCAN+U+rVV10", "program": "dft", "energy_above_hull_meV_per_atom": 91, "magnetic_order": "antiferromagnetic"}, "notes_on_the_results": {"notes": ["The plasma frequency is 1.51 eV in the ab plane and 0.43 along c, with a root mean square of 1.26. On their own k-mesh, these sums have 0.51 states per eV and atom at the Fermi level.", "The resistivity times λ is 49.2 × 10⁻¹⁶ Ω m² in the ab plane and 256 along c, with a harmonic mean of 67.4.", "The remaining notes are on the crystal's structure and ground state.", "The crystal's relaxation began in space group Fm-3m with 10 atoms in the primitive cell, and didn't keep that symmetry.", "Against the structure on which the magnetic orders were first compared, the lowest one's relaxation strains the crystal by up to 4.0%.", "The crystal comes out as a metal with its U, which suits insulators: a U favours moments, and an order of charges or orbitals that would open a gap can be missed."]}, "run_times": {"this_property": ["r²SCAN+U+rVV10 single point with band energies, 10 runs (20 atoms, 256 k-points, spin-polarised): from 33 s (bands at 28 k-points) to 4.2 min (bands at 320 k-points) on 16 vCPUs (Intel Xeon), summing to 23 min.", "BoltzTraP2, band interpolation and Boltzmann transport, 5 runs (20 atoms, 24 bands): from 3 s (28 irreducible k-points) to 14 s (728 irreducible k-points) on 4 vCPUs (AMD EPYC), summing to 28 s.", "Together these used 6.2 vCPU-hours."]}}